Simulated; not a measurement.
{"formula": "Ag2TeO4", "space_group": "C2/m", "property": "lattice thermal conductivity", "of": {"temperature_K": 600}, "method": {"name": "the phonons' Boltzmann equation with three-phonon, four-phonon and isotope scattering but none by electrons, and wave-like tunnelling between branches, on forces from r²SCAN", "program": "The DFT code, phono3py 4.13 and FourPhonon 1.3, with our own scripts for the force constants", "known_error": "In our test of r²SCAN near 300 K on 7 crystals with such strongly damped phonons, it was typically a factor of 1.4 from the measured value, and mostly too low. None of those was a metal or a magnet, or held hydrogen."}, "notes": ["The crystal is taken as perfectly ordered, and any mixing of its elements on one kind of site, as in a solid solution, would usually lower the conductivity, and greatly if their masses differ widely.", "The conductivity is a mean over directions, for the perfect lattice as it is at 0 K, whether or not that survives to this temperature.", "The force constants were fitted to the forces in 206 randomly displaced supercells, without the long-range forces of Born charges, which need a gap.", "In r²SCAN the crystal has no gap, or one of under 0.1 eV. Heat that electrons carry, which is most of a good metal's, is left out, and so is their scattering of phonons. In our test, InAs, InSb and black phosphorus, whose calculated gaps are under 0.1 eV, came within 13% of their measured conductivities. Cu, TiC and θ-TaN came within 15% of the lattice's part in published calculations that have that scattering, but W was 4 times as high. Al was about 2 to 3.5 times as high as published even without it. TiN, HfN, TaC and NbC, which were checked for their high values, were 4 to 9 times as high as published lattice parts.", "The strongest bonds set the cubic forces' share, which says little of a loosely held atom.", "The carriers' medians are weighted by the heat that each mode carries, and that of the free path needn't be the product of the other two. These medians follow whichever modes still carry the heat, so more scattering can raise them.", "The carriers' speed along a direction is only its part that way, and the figures that name no direction are of the mean.", "Branches are counted from the lowest at each wavevector.", "The phonons' mesh has 1,530 wavevectors, and a listed mode's share of the heat is that of all its equivalent wavevectors together. The modes nearest Γ also stand for the longer waves that the mesh misses, so their shares, and those of the lowest frequencies, depend on the mesh. The four-phonon rates are sampled at random, so the lifetime and share of a mode that is scattered mostly that way can be far off.", "Tunnelling between branches is in the conductivity, and is left out of the shares of the heat and of the medians.", "The heat capacity and the diffusivity too are the vibrations' alone.", "The supercells' electrons are smeared by 0.2 eV, which weakens any anomaly that comes from the Fermi surface.", "Wavevectors q are in the reciprocal axes of the conventional cell.", "The values leave out spin–orbit coupling.", "The remaining notes are on the crystal's structure and ground state.", "r²SCAN puts Cu's and Ag's filled d levels too high, so such a compound's gap is typically 0.8 to 1.5 eV too narrow, and can close."], "caution": "Some of these results are doubtful; see the notes after them.", "values": {"conductivity_W_per_m_K": 2.3, "conductivity_by_axis_W_per_m_K": {"a": 1.7, "b": 3.6, "c": 1.2}, "principal_conductivities_W_per_m_K": [1.0, 2.3, 3.6], "isotopically_pure_conductivity_W_per_m_K": 2.3, "conductivity_in_100_nm_grains_W_per_m_K": 2.1, "conductivity_by_axis_within_one_100_nm_grain_W_per_m_K": {"a": 1.5, "b": 3.5, "c": 1.0}, "frequency_below_which_heat_is_carried_in_100_nm_grains_cm-1": {"50%": 108, "90%": 342}, "percent_of_heat_by_the_lowest_three_branches_in_100_nm_grains": 34, "lattice_thermal_diffusivity_mm2_per_s": 0.79, "isochoric_heat_capacity_MJ_per_m3_K": 2.89, "heat_carriers": {"median_free_path_nm": 2.8, "median_speed_km_per_s": 2.7, "median_lifetime_ps": 0.92, "percent_of_heat_capacity_that_carries_half_the_heat": 5.1}, "heat_carriers_along_the_best_direction": {"median_speed_km_per_s": 3.0, "median_lifetime_ps": 0.58, "percent_of_heat_capacity_that_carries_half_the_heat": 4.2}, "heat_carriers_along_the_worst_direction": {"median_speed_km_per_s": 1.4, "median_lifetime_ps": 2.9, "percent_of_heat_capacity_that_carries_half_the_heat": 0.47}, "frequency_below_which_heat_is_carried_cm-1": {"50%": 97, "90%": 325}, "percent_of_heat_by_frequency_cm-1": {"0 to 50": 29, "50 to 100": 22, "100 to 150": 12, "150 to 200": 11, "200 to 250": 9, "250 to 300": 6, "300 to 350": 4, "350 to 400": 3, "400 to 450": 2, "over 450": 4}, "percent_of_heat_by_branch": {"1": 15, "2": 11, "3": 13, "4": 7, "5": 5, "6": 6, "7 to 21": 44}, "modes_that_carry_the_most_heat": [{"branch": 3, "at": "q = (1/5, 0, 0)", "equivalent_wavevectors": 2, "frequency_cm-1": 31, "speed_km_per_s": 5.6, "lifetime_ps": 22, "percent_of_heat": 3.1}, {"branch": 1, "at": "q = (1/5, 0, −1/9)", "equivalent_wavevectors": 2, "frequency_cm-1": 15, "speed_km_per_s": 2.2, "lifetime_ps": 62, "percent_of_heat": 1.9}, {"branch": 3, "at": "q = (0, 0, 1/9)", "equivalent_wavevectors": 2, "frequency_cm-1": 38, "speed_km_per_s": 5.3, "lifetime_ps": 9.0, "percent_of_heat": 1.5}, {"branch": 1, "at": "q = (1/5, 1/17, −1/9)", "equivalent_wavevectors": 4, "frequency_cm-1": 16, "speed_km_per_s": 2.3, "lifetime_ps": 24, "percent_of_heat": 1.2}, {"branch": 3, "at": "q = (0, 1/17, 1/9)", "equivalent_wavevectors": 4, "frequency_cm-1": 41, "speed_km_per_s": 4.1, "lifetime_ps": 5.5, "percent_of_heat": 0.9}, {"branch": 3, "at": "q = (1/5, 1/17, 0)", "equivalent_wavevectors": 4, "frequency_cm-1": 37, "speed_km_per_s": 3.7, "lifetime_ps": 5.7, "percent_of_heat": 0.7}, {"branch": 2, "at": "q = (1/5, 0, 0)", "equivalent_wavevectors": 2, "frequency_cm-1": 13, "speed_km_per_s": 2.4, "lifetime_ps": 22, "percent_of_heat": 0.6}, {"branch": 3, "at": "q = (0, 1/17, 0)", "equivalent_wavevectors": 2, "frequency_cm-1": 31, "speed_km_per_s": 3.6, "lifetime_ps": 7.5, "percent_of_heat": 0.6}], "heat_capacity_weighted_anharmonic_linewidth_percent_of_frequency": 6.6, "cubic_forces_at_classical_thermal_displacements_percent_of_harmonic": 25, "four_phonon_percent_of_heat_carrying_phonons_scattering": 23, "tunnelling_percent_of_conductivity": 14}, "structure": {"cell": {"a": 12.601, "b": 3.087, "c": 5.212, "beta": 111.35}, "sites": [["Ag", "4i", 0.301, 0, 0.334], ["Te", "2a", 0, 0, 0], ["O", "4i", 0.1417, 0, 0.9636], ["O", "4i", 0.4508, 0, 0.7323]], "relaxed_in": "r²SCAN", "starting_structure": "a calculated one from the Alexandria database"}, "ground_state": {"method": "r²SCAN", "program": "dft", "energy_above_hull_meV_per_atom": 44, "magnetic_order": "none"}, "notes_on_the_results": {"notes": ["The direction of the lowest principal value lies 23° from c.", "The conductivity would be 33% higher without four-phonon scattering, and 3% lower in the relaxation-time approximation.", "Our own correction for the longest sound waves, which phono3py's mesh samples poorly, gives 5% of the conductivity.", "The grains' walls are taken to scatter every phonon. The conductivity in grains includes 0.32 W/(m K) of tunnelling, which was calculated again with the walls' scattering added to the modes' widths. The values by axis within one grain include tunnelling.", "Tunnelling isn't calculated again for the mean values without four-phonon scattering and with one isotope of each element, but is held at 0.32 W/(m K).", "By the fitted force constants, the lowest optical mode at Γ is 60 cm⁻¹, moving the atoms mostly along b, with 47% of its kinetic energy on Ag, 41% on Te and 12% on O; and the lowest mode of the waves that double the cell, at q = (1, 0, 1/2), is 37 cm⁻¹, with 68% of its kinetic energy on Ag and 22% on Te. Under 40 cm⁻¹ the fit can be off by tens of cm⁻¹, and can hide a weak instability. A mode can be low because its atoms are heavy, so these shares needn't show which atom is held most loosely.", "At 600 K its phonons are strongly damped. Heat then also shifts their frequencies, which is left out, and can change the value by a third or more.", "A separate calculation of its harmonic spectrum, by frozen waves, found no imaginary mode at its own wavevectors.", "The remaining notes are on the crystal's structure and ground state.", "The crystal lies 44 meV per atom above another structure of this formula, one from the Materials Project in space group C2/c."]}, "run_times": {"this_property": ["Drawing of randomly displaced supercells: 2 s on 4 vCPUs (AMD EPYC).", "r²SCAN single point, 194 runs: from 6 s (21 atoms, 60 k-points) to 78 s (35 atoms, 100 k-points) on 16 vCPUs, summing to 55 min.", "r²SCAN single point, 16 runs (21 atoms, 48 k-points): 20 to 48 s each on 4 vCPUs (Intel Xeon), summing to 9.1 min.", "phono3py and FourPhonon, phonon Boltzmann transport with three-phonon scattering and randomly sampled four-phonon processes, after a fit of force constants to given forces (7 atoms, 1,530 three-phonon q-points): 5.0 min on 16 vCPUs (Intel Xeon).", "Together these used 17 vCPU-hours."]}}